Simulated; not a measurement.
{"formula": "Ca2MnHfO6", "space_group": "P2_1/c", "property": "a calculation that gave no result", "of": {"calculation": "magnetocrystalline anisotropy", "settings": {"functional": "r2SCAN", "self-consistent": false}}, "method": {"name": "magnetocrystalline anisotropy, for the crystal as relaxed in r²SCAN+U (U = 1.7 eV on Mn)", "program": "dft"}, "notes": ["The remaining notes are on the crystal's structure and ground state.", "In our tests on oxides, the gap in r²SCAN with a U missed measured ones by 0.5 eV on average, and was about as often too wide as too narrow.", "r²SCAN+U can choose the wrong magnetic order, or give one to a crystal that really has none."], "caution": "The crystal's structure or ground state is in some doubt; see the notes after the results.", "structure": {"cell": {"a": 5.414, "b": 5.51, "c": 9.392, "beta": 124.86}, "sites": [["Ca", "4e", 0.2388, 0.0438, 0.7489], ["Mn", "2a", 0, 0, 0], ["Hf", "2d", 0.5, 0, 0.5], ["O", "4e", 0.1525, 0.2178, 0.4564], ["O", "4e", 0.2385, 0.6993, 0.4566], ["O", "4e", 0.3222, 0.0228, 0.2394]], "relaxed_in": "r²SCAN+U (U = 1.7 eV on Mn)", "starting_structure": "a calculated one from the Alexandria database"}, "ground_state": {"method": "r²SCAN+U", "program": "dft", "energy_above_hull_meV_per_atom": 5, "magnetic_order": "antiferromagnetic"}, "notes_on_the_results": {"notes": ["The anisotropy is not settled, since second variation comes out unstable, and self-consistent runs alone aren't made for an order of so low a symmetry. The finest k-mesh has 54 points, with a smearing of 0.05 eV. An unstable response may be the method's fault, or the calculated collinear order may be no minimum.", "The remaining notes are on the crystal's structure and ground state.", "In rougher runs, whose k-points may differ, another magnetic order has nearly the lowest one's energy, and a gap in r²SCAN+U that is about 0.3 eV wider."]}, "run_times": {"this_calculation": ["r²SCAN single point with force-theorem magnetic anisotropy, stopped by an error, 3 runs (20 atoms, 54 k-points, spin-polarised): 38 to 86 s each on 16 vCPUs (AMD EPYC), summing to 2.8 min.", "r²SCAN single point (20 atoms, 54 k-points, spin-polarised): 18 s on 16 vCPUs (AMD EPYC).", "pymatgen, Ewald sums of magnetic dipoles: 1 s on 4 vCPUs (AMD EPYC).", "Together these used 50 vCPU-minutes."]}}